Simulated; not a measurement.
{"formula": "Pb2TeO5", "space_group": "C2/c", "property": "Bader charges", "method": {"name": "r²SCAN, with Bader's analysis of the density", "program": "our DFT code", "known_error": "In our tests on over 100 crystals, our DFT code's and VASP's mean charges of an element differed by 0.01 e in the median, and by about 0.3 e at most, in perchlorates, where our DFT code's match a calculation with all the electrons."}, "notes": ["A Bader charge is not an oxidation state: in a salt it's usually smaller, and in an alloy it also counts how the atoms share the space.", "Our own script averages the atoms' charges, and gives any maximum of the density on a bond between two like atoms of a non-metal or metalloid to those atoms.", "The values leave out spin–orbit coupling.", "The remaining notes are on the crystal's structure and ground state.", "The gap in r²SCAN is typically 20 to 30% too narrow, by our tests.", "With spin–orbit coupling a gap in r²SCAN is usually too narrow, so it needn't be nearer the real one than the gap without."], "structure": {"cell": {"a": 13.126, "b": 5.762, "c": 7.564, "beta": 123.87}, "sites": [["Pb", "8f", 0.1587, 0.4906, 0.0026], ["Te", "4a", 0, 0, 0], ["O", "4e", 0, 0.1247, 0.25], ["O", "8f", 0.0553, 0.2978, 0.6282], ["O", "8f", 0.165, 0.1102, 0.1303]], "relaxed_in": "r²SCAN", "starting_structure": "a measured one from the Crystallography Open Database"}, "values": {"mean_charges_e": {"Pb": 1.43, "Te": 3.38, "O": -1.25}, "mean_basin_volumes_Å3": {"Pb": 21.4, "Te": 8.8, "O": 13.4}}, "ground_state": {"method": "r²SCAN", "program": "our DFT code", "energy_above_hull_meV_per_atom": 0, "magnetic_order": "none"}, "notes_on_the_results": {"notes": ["The remaining notes are on the crystal's structure and ground state.", "The crystal's relaxation began in space group Cc with 16 atoms in the primitive cell, and ended within 0.03 Å of the higher symmetry of space group C2/c."]}, "run_times": {"this_property": ["Our DFT code, r²SCAN single point with Bader charges (16 atoms, 160 k-points): 15 s on 16 vCPUs (AMD EPYC)."]}}